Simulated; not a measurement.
{"formula": "ZrSeS", "space_group": "P3m1", "property": "effective masses", "method": {"name": "r²SCAN+rVV10 without spin–orbit coupling or phonons, as the bare bands' conductivity masses, averaged over each edge's carriers at 300 K", "program": "The DFT code and BoltzTraP2 26.3.1", "known_error": "In our tests against HSE06 with spin–orbit coupling, r²SCAN's mean masses were 8% off for the electrons of 12 semiconductors and 13% off for the holes of nine, which were mostly too light."}, "notes": ["A carrier's mass is the harmonic mean over directions.", "The distance to the next band is the least at one k-point, among the states within 0.1 eV of the edge.", "Spin–orbit coupling splits a degenerate valence top, and can make the holes' density-of-states mass lighter."], "caution": "The crystal's structure or ground state is in some doubt; see the notes after the results.", "structure": {"cell": {"a": 3.731, "c": 6.029}, "sites": [["Zr", "1a", 0, 0, 0], ["Se", "1b", "1/3", "2/3", 0.2686], ["S", "1c", "2/3", "1/3", 0.7697]], "relaxed_in": "r²SCAN+rVV10", "starting_structure": "a calculated one from the Materials Project"}, "values": {"electron_mass_mₑ": 0.68, "electron_masses_by_direction_mₑ": {"in the ab plane": 0.51, "along c": 1.9}, "electron_density_of_states_mass_mₑ": 2.0, "effective_density_of_conduction_states_at_300_K_per_cm3": 7.4e+19, "conduction_bottom_at": "L", "distance_to_the_next_conduction_band_eV": 2.08, "hole_mass_mₑ": 0.58, "hole_masses_by_direction_mₑ": {"in the ab plane": 0.58, "along c": 0.6}, "hole_density_of_states_mass_mₑ": 1.6, "effective_density_of_valence_states_at_300_K_per_cm3": 5.1e+19, "valence_top_at": "Γ", "distance_to_the_next_valence_band_eV": 0.0}, "ground_state": {"method": "r²SCAN+rVV10", "program": "dft", "energy_above_hull_meV_per_atom": 0, "magnetic_order": "none"}, "notes_on_the_results": {"notes": ["Two bands meet at the valence top.", "The remaining notes are on the crystal's structure and ground state.", "At its size, the gap in r²SCAN+rVV10 is typically 20 to 40% too narrow, by our tests, and can be under half the real one."]}, "run_times": {"this_property": ["r²SCAN+rVV10 single point with band energies, 5 runs (3 atoms, 375 k-points): from 7 s to 12 s (both of those: bands at 320 k-points) on 4 vCPUs (AMD EPYC), summing to 47 s.", "BoltzTraP2, band interpolation and Boltzmann transport (3 atoms, 4 bands, 589 irreducible k-points): 12 s on 4 vCPUs (AMD EPYC).", "Together these used 3.9 vCPU-minutes."]}}